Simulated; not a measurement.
{"formula": "AlZr3N2", "space_group": "P6_3/mmc", "property": "surface energy and work function", "of": {"face": "(1 0 -1 0)", "termination": "0.5 Al (out of AlZr), with Zr (out of ZrN) at 0.93 Å, N (out of ZrN) at 1.86 Å, Al0.5Zr (out of AlZr) at 2.80 Å and ZrN at 3.73 Å beneath it as cut"}, "method": {"name": "r²SCAN on a slab", "program": "dft", "known_error": "In our r²SCAN tests, work functions were 0.2 eV too low on average and up to 0.7 (37 faces of 16 crystals), and five elements' mean surface energies within 21% of measurement; compounds' are untested."}, "notes": ["The surface stress is rough: in our test on one face of a metal, it went from 0.8 to 1.9 N/m with the mesh and the thickness.", "The cut isn't flat, but goes round some atoms.", "The cut breaks 31.3 Zr–Zr (3.23 to 3.24 Å), 12.5 Zr–N (2.28 to 2.29 Å), 6.3 Al–Al (3.23 Å) and 6.3 Al–Zr (2.97 Å) bonds per nm², for the two new faces together.", "The slab is bare and stoichiometric. A learned potential (PET-OMat) chose its cut and starting positions, from which r²SCAN relaxed it. A reconstruction may have been missed, and no other thickness was tried."], "structure": {"cell": {"a": 3.227, "c": 19.819}, "sites": [["Al", "2b", 0, 0, 0.25], ["Zr", "2a", 0, 0, 0], ["Zr", "4f", "1/3", "2/3", 0.1336], ["N", "4f", "1/3", "2/3", 0.566]], "relaxed_in": "r²SCAN", "starting_structure": "a calculated one from the Open Quantum Materials Database", "slab": {"atoms": 48, "thickness_A": 11.2, "surface_cell": {"a": 3.23, "b": 19.82, "gamma": 90.0}}}, "values": {"surface_energy_J_per_m2": 1.65, "work_function_eV": 3.34, "tensile_surface_stress_averaged_over_directions_N_per_m": 1.7, "outer_atoms_move_out_from_slab_middle_A": {"Al": -0.51}}, "ground_state": {"method": "r²SCAN", "program": "dft", "energy_above_hull_meV_per_atom": 46, "magnetic_order": "none"}, "run_times": {"this_property": ["The learned potential PET-OMat, first guess at the structure, which DFT may not use (12 atoms): 9 s on 4 vCPUs (Intel Xeon).", "The learned potential PET-OMat, screening and relaxations of candidate slabs, 4 runs: from 41 s (at most 112 atoms, 1 face) to 3.5 min (at most 112 atoms, 13 faces) on 16 vCPUs, summing to 7.3 min.", "r²SCAN relaxation in a fixed cell, 2 runs (cell with vacuum): 8 s (12 atoms, 144 k-points, 5 steps) and 57 s (48 atoms, 24 k-points, 7 steps) on 16 vCPUs (AMD EPYC).", "r²SCAN relaxation in a fixed cell (48 atoms, 24 k-points, cell with vacuum, 6 steps): 7 s on one H100 GPU.", "r²SCAN single point, 3 runs: from 35 s to 1.9 min (both of those: 48 atoms, 51 k-points, cell with vacuum) on 16 vCPUs, summing to 3.2 min.", "r²SCAN single point, 3 runs (12 atoms): from 14 s (1,156 k-points) to 38 s (1,224 k-points) on 4 vCPUs, summing to 68 s.", "Together these used 3.2 vCPU-hours and 7 s of an H100.", "These runs were for 3 cuts of its faces together."]}}